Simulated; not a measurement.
{"formula": "InBF4", "space_group": "Pmn2_1", "property": "Seebeck coefficient against doping and temperature", "of": {"carriers": "electrons"}, "method": {"name": "Boltzmann equation at a constant relaxation time, on HSE06's bands with spin–orbit coupling, as our own script fitted them to its levels and r²SCAN's", "program": "The DFT code and BoltzTraP2 26.3.1", "known_error": "In our only tests with gaps over 1 eV in r²SCAN, on three oxides and TiCoSb, whose gaps reach 2.2 eV, it fell short of all 14 measured coefficients, typically by a third."}, "notes": ["BoltzTraP2 interpolated the bands from 326 k-points that symmetry leaves distinct, and misses further points near the edges by about 2 meV.", "Each mass is that of one parabolic band with as many electrons and the same conductivity or Seebeck coefficient.", "The values without an axis are for grains of all orientations side by side.", "While one sign of carrier conducts, the coefficient depends on how the relaxation time changes with energy, and not on its length. The second set of values has scattering in proportion to the density of states, which in doped crystals missed measurements by more, nearly always falling short, and sometimes had the wrong sign.", "The highest power factor is sought among the dopings of 10¹⁷ to 10²¹ per cm³ that give the coefficient the carriers' own sign, and leave the Fermi level within 0.5 eV of the gap.", "Doping only moves the Fermi level in the static crystal's bands, which is crude at 10²¹ per cm³. Phonon drag and polarons are left out, and whether the crystal can be so doped or so heated isn't calculated.", "The remaining notes are on the crystal's structure and ground state.", "The gap of a halide in r²SCAN is typically 25 to 35% too narrow, by our tests."], "caution": "The crystal's structure or ground state is in some doubt; see the notes after the results.", "structure": {"cell": {"a": 7.422, "b": 4.93, "c": 5.549}, "sites": [["In", "2a", 0, 0.2851, 0], ["B", "2a", 0, 0.7568, 0.5025], ["F", "2a", 0, 0.4744, 0.5361], ["F", "2a", 0, 0.8783, 0.7328], ["F", "4b", 0.1533, 0.8361, 0.3737]], "relaxed_in": "r²SCAN", "starting_structure": "a calculated one from the Alexandria database"}, "values": {"net_doping_per_cm3": [1e+18, 1e+19, 1e+20, 1e+21], "seebeck_coefficient_microvolt_per_K": {"300 K": [-568, -373, -195, -64], "600 K": [-676, -478, -285, -117], "900 K": [-731, -533, -337, -154]}, "seebeck_coefficient_with_scattering_by_density_of_states_microvolt_per_K": {"300 K": [-465, -274, -125, -33], "600 K": [-594, -397, -212, -67], "900 K": [-658, -460, -267, -98]}, "seebeck_coefficient_by_axis_microvolt_per_K": {"a": {"300 K": [-574, -380, -203, -64], "600 K": [-682, -484, -290, -117], "900 K": [-735, -537, -341, -157]}, "b": {"300 K": [-560, -364, -187, -63], "600 K": [-670, -472, -279, -115], "900 K": [-727, -529, -333, -153]}, "c": {"300 K": [-574, -378, -197, -66], "600 K": [-679, -481, -287, -118], "900 K": [-732, -534, -338, -153]}}, "conductivity_over_relaxation_time_1e18_per_ohm_m_s": {"300 K": [0.03, 0.3, 3.0, 29], "600 K": [0.029, 0.29, 2.9, 27], "900 K": [0.027, 0.27, 2.7, 25]}, "conductivity_over_relaxation_time_by_axis_1e18_per_ohm_m_s": {"a": {"300 K": [0.026, 0.26, 2.7, 28], "600 K": [0.027, 0.27, 2.7, 26], "900 K": [0.026, 0.26, 2.6, 24]}, "b": {"300 K": [0.037, 0.37, 3.6, 32], "600 K": [0.034, 0.34, 3.3, 30], "900 K": [0.031, 0.31, 3.1, 28]}, "c": {"300 K": [0.027, 0.27, 2.7, 27], "600 K": [0.027, 0.27, 2.7, 26], "900 K": [0.025, 0.25, 2.5, 24]}}, "fermi_level_above_the_conduction_band_bottom_eV": {"300 K": [-0.09, -0.03, 0.04, 0.19], "600 K": [-0.26, -0.14, -0.01, 0.17], "900 K": [-0.45, -0.27, -0.08, 0.14]}, "conductivity_mass_in_electron_masses": {"300 K": [0.94, 0.94, 0.94, 0.98], "600 K": [0.97, 0.97, 0.97, 1.0], "900 K": [1.0, 1.0, 1.0, 1.1]}, "seebeck_mass_in_electron_masses": {"300 K": [1.8, 1.8, 2.0, 2.2], "600 K": [2.1, 2.1, 2.1, 2.2], "900 K": [2.1, 2.1, 2.1, 2.1]}, "highest_power_factor_over_relaxation_time_1e10_W_per_m_K2_s": {"300 K": 14, "600 K": 38, "900 K": 60}, "doping_at_that_power_factor_per_cm3": {"300 K": 4e+20, "600 K": 7e+20, "900 K": 1e+21}, "seebeck_coefficient_at_that_power_factor_microvolt_per_K": {"300 K": -114, "600 K": -138, "900 K": -157}, "gap_of_these_bands_eV": 5.32}, "ground_state": {"method": "r²SCAN", "program": "dft", "energy_above_hull_meV_per_atom": 16, "magnetic_order": "none"}, "notes_on_the_results": {"notes": ["The bands are r²SCAN's, corrected by a fit to HSE06's own levels at 46 k-points. Near the edges the fit misses a point that is left out of it by about 1 meV, on average.", "The bands have a gap of 5.32 eV, against a gap of 4.63 eV in r²SCAN with spin–orbit coupling.", "Within 0.3 eV of their bottom, the conduction bands have minima at a point near k = (0.42, 0.5, 0) (2 valleys, in one spin–orbit branch), at the zone-boundary point k = (0.5, 0.5, 0) (one valley, in one spin–orbit branch, 0.03 eV higher), at the zone-boundary point k = (0.5, 0, 0.5) (one valley, 0.03 eV higher), at the zone-boundary point k = (0.5, 0.5, 0) (one valley, 0.05 eV higher) and further off at other points. Here k is in the reciprocal axes of the conventional cell. Valleys with a barrier of under 15 meV between them count as one. Where the coupling parts the spins, a valley that is named for a point may lie beside it.", "The remaining notes are on the crystal's structure and ground state.", "The crystal's relaxation moved far from the starting structure.", "The crystal lies 16 meV per atom above another structure of this formula, a measured one (COD 1511123) in space group Pnma."]}, "run_times": {"this_property": ["r²SCAN+SOC single point with band energies, 7 runs (12 atoms, 54 k-points): from 7 s (bands at 10 k-points) to 34 s (bands at 107 k-points) on 16 vCPUs, summing to 2.2 min.", "Gaussian-process model of a hybrid's correction to the bands, 3 runs: 2 to 3 s each on 4 vCPUs (Intel Xeon), summing to 8 s.", "HSE06+SOC single point with band energies, 2 runs (12 atoms, 24 k-points, light settings): 60 s (bands at 20 k-points) and 2.9 min (bands at 16 k-points) on 16 vCPUs.", "BoltzTraP2, band interpolation and Boltzmann transport (12 atoms, 12 bands, 326 irreducible k-points): 7 s on 4 vCPUs (Intel Xeon).", "BoltzTraP2, band interpolation and search for valleys (12 atoms, 12 bands, 326 irreducible k-points): 6 s on 4 vCPUs (Intel Xeon).", "Together these used 98 vCPU-minutes."]}}